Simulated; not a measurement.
{"formula": "Ca4Ru2O9", "space_group": "P2_1/c", "property": "vacancy", "of": {"defect": "Ru vacancy", "site": ["Ru", "4e", 0.1689, 0.5033, 0.1734], "charge": 0}, "method": {"name": "r²SCAN supercell, relaxed in a fixed cell", "program": "dft", "known_error": "In 25 pure metals the vacancy's energy was 0.3 eV from the measured one on average and up to 1.1 eV off, and five vacancies other than O's in compounds with a gap were 0.2 to 1.1 eV too low; no alloy or metallic compound was checked, and of magnetic compounds only two oxides, whose O vacancies were 0.3 and 0.9 eV too high."}, "notes": ["It is in an antiferromagnetic supercell of 120 atoms that repeats every 11.1 Å.", "In the compound the chemical potential of Ru is at most its element's, and wherever it is lower, the vacancy costs less by as much.", "Only the neutral defect was calculated, though in a crystal with a gap a charged one may cost less.", "An element's sites are numbered in the order in which the structure lists them.", "The remaining notes are on the crystal's structure and ground state.", "r²SCAN can choose the wrong magnetic order, or give one to a crystal that really has none."], "caution": "Some of these results are doubtful; see the notes after them.", "values": {"formation_energy_with_its_atom_put_in_its_element_eV": 7.66, "the_same_with_no_atom_moved_eV": 11.46, "element_as": "hcp Ru (space group P6_3/mmc)", "change_of_net_moment_muB": 2.0}, "structure": {"cell": {"a": 13.525, "b": 5.683, "c": 9.541, "beta": 90.92}, "sites": [["Ca", "2a", 0, 0, 0], ["Ca", "2b", 0.5, 0, 0], ["Ca", "4e", 0.0799, 0.0596, 0.332], ["Ca", "4e", 0.2553, 0.5631, 0.512], ["Ca", "4e", 0.4085, 0.059, 0.6641], ["Ru", "4e", 0.1689, 0.5033, 0.1734], ["Ru", "4e", 0.3299, 0.0064, 0.3395], ["O", "4e", 0.0588, 0.1767, 0.6091], ["O", "4e", 0.0938, 0.717, 0.6499], ["O", "4e", 0.1291, 0.0395, 0.8594], ["O", "4e", 0.2151, 0.535, 0.9709], ["O", "4e", 0.2503, 0.2043, 0.2009], ["O", "4e", 0.2847, 0.7062, 0.2363], ["O", "4e", 0.3679, 0.2175, 0.9349], ["O", "4e", 0.4049, 0.6815, 0.966], ["O", "4e", 0.4403, 0.0367, 0.2191]], "relaxed_in": "r²SCAN", "starting_structure": "a guess, made by putting other elements into another crystal's structure, and relaxing or resizing it with learned potentials"}, "ground_state": {"method": "r²SCAN", "program": "dft", "energy_above_hull_meV_per_atom": 0, "magnetic_order": "antiferromagnetic"}, "notes_on_the_results": {"notes": ["Of the sites that DFT relaxed, the cheapest is Ru1.", "Relaxing moves the nearest atoms: 6 O by between 0.89 Å inwards and 0.30 Å outwards. That counts only the distance from the site, and the whole move is up to 1.42 Å. The distances that shorten by 0.4 Å or more, to under 3.6 Å, are 2 O–O from 2.68 to 1.44 Å, 1 Ca–O from 3.96 to 3.32 Å, 1 Ca–O from 4.70 to 3.41 Å, 1 Ca–O from 4.49 to 3.44 Å, 1 Ca–O from 4.06 to 3.52 Å, 1 Ca–O from 4.83 to 3.55 Å and 2 more, which may include new bonds.", "The crystal's gap in r²SCAN is 1.29 eV, and the vacancy leaves 1.0 empty states about 0.3 eV above the valence band. Its filled levels lie up to about 0.2 eV above the valence band.", "Many real oxides, nitrides and halides trap a hole on one or two anions beside a cation's vacancy, and a functional without exact exchange tends to spread it. So such a vacancy's empty levels may lie much deeper in the gap, and nothing here shows that it is a shallow acceptor.", "A learned potential (PET-OMat) gave DFT its first guesses. It also pushed the atoms around this vacancy to look for other minima, and the lowest that it reached in that way led DFT to a higher form. 20 further starting structures for DFT had a new bond or two between the vacancy's anions, or one anion moved into the empty site. One of the second kind gave the lowest form. Also relaxed: Ru2 from a starting structure with an anion in the empty site, 0.11 eV higher (its largest move is O's 1.32 Å and its shortest new contact is O–O at 1.44 Å); Ru1 from a starting structure with bonded anions, 0.38 eV higher (its largest move is O's 1.31 Å and its shortest new contact is O–O at 1.36 Å); Ru1 from a starting structure with bonded anions, 0.49 eV higher (its largest move is O's 1.01 Å and its shortest new contact is O–O at 1.33 Å); Ru2 from a starting structure with bonded anions, 0.51 eV higher; Ru2 from a starting structure with bonded anions, 0.54 eV higher; Ru1 from a starting structure with bonded anions, 0.54 eV higher; Ru2 from a starting structure with bonded anions, 0.61 eV higher; Ru2 from a pushed guess, 0.65 eV higher; Ru1 from a starting structure with bonded anions, 0.70 eV higher; Ru1 from a pushed guess, 0.85 eV higher; Ru2 from a starting structure with an anion in the empty site, 1.24 eV higher; Ru2 from a starting structure with an anion in the empty site, 1.41 eV higher; and 8 more.", "The remaining notes are on the crystal's structure and ground state.", "Without a U, the gap in r²SCAN of a compound with moments on an open d shell can be several times too narrow.", "The ground state leaves out spin–orbit coupling, which is strong on Ru, and can change or remove the moments, and with them the order and any gap."]}, "run_times": {"this_property": ["The learned potential PET-OMat, relaxations of a supercell with a vacancy (119 atoms, 2 defect positions): 5.1 min on 16 vCPUs (AMD EPYC).", "r²SCAN relaxation in a fixed cell, 27 runs (6 k-points, spin-polarised): from 1.9 min (120 atoms, 6 steps) to 7.5 min (119 atoms, 16 steps) on 16 vCPUs (AMD EPYC), summing to 2.1 h.", "r²SCAN single point, 19 runs (spin-polarised): from 34 s (60 atoms, 12 k-points) to 3.5 min (119 atoms, 16 k-points) on 16 vCPUs (AMD EPYC), summing to 35 min.", "Together these used 44 vCPU-hours.", "Its runs, timed or not, include those on the perfect crystal, but not any shared ones behind its element's energy."]}}